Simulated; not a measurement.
{"property": "hyperfine couplings of a paramagnetic defect, as ESR and ENDOR would see them", "host": "bixbyite Y₂O₃", "formula": "Y2O3", "defect": "Co on a site of Y", "symbol": "Co_Y", "charge": 1, "spin_S": "1/2", "lies_on": "site 1 of Y's 2 kinds (6 O at a mean 2.28 Å in the crystal)", "method": "Every coupling is calculated by DFT, and not measured, in the plane-wave PAW program VASP 6.6.1 (a patched build), with the tensors as in Szász, Hornos, Marsman and Gali (Phys. Rev. B 88, 075202). Each is under its method's name: the screened hybrid HSE06; DD-PBE0, an unscreened hybrid with a share of 1/ε∞ = 0.267 of exact exchange (with ε∞ from r²SCAN in our DFT code); the meta-GGA r²SCAN; or the GGA PBEsol. With less exact exchange a trapped carrier tends to spread further. The cell has 160 sites, on r²SCAN's lattice from our DFT code, with the Γ point alone, a cutoff of 400 eV and the PAW files Co_pv, O and Y_sv. The starting structure and the spin came from an earlier search over sites, shapes and spins, in r²SCAN and HSE06 in our DFT code. HSE06 relaxed it at that spin, aiming at forces under 0.05 eV/Å. Each method was then made self-consistent at that one structure and spin, from HSE06's orbitals. The contact term includes VASP's perturbative term for the core's polarisation at Co and O, which VASP finds with a GGA's potential in every method. It leaves out the frozen core's polarisation at Y. The calculation is scalar-relativistic, with no spin–orbit coupling, and so has no g shift and no orbital term. It has no vibrations either. Nuclear spins, moments and abundances are from EasySpin's table, after Stone (IAEA INDC(NDS)-0658 and 0650).", "lab_check": "For transition-metal guests' own nuclei, the method missed its check against 28 measured couplings: HSE06's median error in a coupling's size was 39%, with 8 within 30%. DD-PBE0's was 39%, r²SCAN's 51% and PBEsol's 48%. Even the 16 d³ and d⁵ ions of V to Fe, which have little orbital moment, were all too small in size in HSE06, by 30 to 57%. The 5 d⁷ and d⁸ ions of Co, Ni and Cu, whose orbital term is left out, were all too large, by 15 to 216%. For nuclei other than transition-metal guests' own, the method passed its check against 73 measured couplings of 45 centres: HSE06's median error in a coupling's size was 7%, with 65 within 30%. DD-PBE0's was 7%, r²SCAN's 10% and PBEsol's 19%. HSE06's median error in 16 measured quadrupole couplings' sizes was 8%, and 58 of 71 centres had the point group of their source's model. Signs weren't checked, and many of the measured values were read from abstracts or from others' tables. Another 8 measured centres have no finished calculation.", "known_error": "In tests in HSE06 on a few centres, the largest coupling of the atom with the most spin changed by up to 7% in a cell twice as large (5 centres, in SiC, AlN, Si₃N₄ and HfO₂), by up to 3% with a higher cutoff and finer grids (9 centres), and by under 1% when relaxed further (10). In the first two of those tests, weaker couplings changed by up to 11% and 6%. All of those were at the Γ point. For five more centres in smaller cells of InGaZnO₄, In₂O₃ and ZnO, three of them at a mean-value point, the higher cutoff and finer grids changed none by over 4%. In narrower gaps the spin reaches further, and the errors are larger: for Se⁺ in Si, in PBEsol, 512 sites on a mesh changed the nearest Si's coupling by about 20%, and a weaker one by over a factor of two. Each PAW file was tested on a few small radicals or free ions, against all-electron X2C in PySCF in the same functional, with the coupling's operator by our own code. Each isotope below has VASP's error in a for the worst test with s-like spin, and for the worst with pure p or d spin, whose a comes from polarisation alone, where there was such a test. Those errors are percentages of the all-electron HSE06 value, and a positive one lies on the side away from zero. With p or d spin, much of r²SCAN's and PBEsol's difference from HSE06 in a is this error in the core's treatment, so b and the atoms' spins compare the functionals more fairly. The field gradients weren't tested in that way. Quadrupole couplings of B, Zn, Ga, Ge and In may be somewhat off. Searching 47 defects again, with three times the random moves, found a state that was over 0.1 eV lower at 5 of their 154 stable charges (3%), all in oxides.", "definitions": "Couplings are for H = S·A·I, with the state's whole spin S, and include the sign of the isotope's magnetic moment. The isotropic part a is the contact term. The axial part b is half of the dipolar principal value of largest size, so an axial tensor has a + 2b along its axis and a − b across it. At g = 2, 28.0 MHz splits a line by 1 mT. Vzz is the electric field gradient's principal value of largest size, and η is |Vxx − Vyy|/|Vzz|. In the methods other than HSE06, b and Vzz are from the principal values whose axes lie nearest to HSE06's. An atom's spin is the net spin, in electrons, of all the space that is nearer to it than to any other atom, so a vacancy's is shared among its neighbours. The parts by angular momentum are those within its PAW sphere, which misses much of a diffuse orbital and can take in some of a neighbour's. Places are in Å from the defect's middle. They and the axes are in the Cartesian frame of the primitive cell below. A small v is a vacancy.", "notes": ["The search met a lower state, at this charge or another, in which the host had rearranged further or another defect had formed. That state wasn't taken as a start.", "Another state, with S = 5/2, was relaxed too, and in HSE06 lies 0.05 eV above this one, which is too close to tell which is the ground state.", "In r²SCAN and PBEsol the spin on its main atom has another shape than in HSE06, so the electronic state there is probably another one.", "Spin lies in the d shell of Co. Except in high-spin d⁵ and octahedral d³, the missing orbital term can change its couplings by up to a factor of three, or even their sign."], "structure_in_HSE06": {"in_words": "One Co lies on a 6-fold site of Y, with 6 O at 1.99 to 2.00 Å.", "atoms_as_element_x_y_z_spin": ["Co 0.00 0.00 0.00 1.49", "O 0.82 -1.30 -1.26 -0.07", "O -0.82 1.30 1.26 -0.07", "O -1.26 0.83 -1.30 -0.08", "O 1.26 -0.83 1.30 -0.08", "O 1.30 1.27 -0.83 -0.09", "O -1.30 -1.27 0.83 -0.09"]}, "spin_on_all_atoms_by_element": {"HSE06": {"Co": 1.5, "O": -0.5, "Y": 0.01}, "DD-PBE0": {"Co": 1.53, "O": -0.54, "Y": 0.01}, "r²SCAN": {"Co": 1.14, "O": -0.15, "Y": 0.01}, "PBEsol": {"Co": 0.92, "O": 0.07, "Y": 0.01}}, "isotopes": {"⁵⁹Co": {"I": "7/2", "γ/2π_MHz/T": 10.077, "Q_barn": 0.42, "natural_abundance_percent": 100.0, "tests_on_radicals": {"with pure d spin": {"all_electron_a_in_HSE06_MHz": -307, "VASP's_error_percent": {"HSE06": 6, "r²SCAN": 34, "PBEsol": 7}}}}, "¹⁷O": {"I": "5/2", "γ/2π_MHz/T": -5.774, "Q_barn": -0.0256, "natural_abundance_percent": 0.038, "tests_on_radicals": {"with s-like spin": {"all_electron_a_in_HSE06_MHz": -275, "VASP's_error_percent": {"HSE06": 3, "r²SCAN": 15, "PBEsol": 6}}, "with pure p spin": {"all_electron_a_in_HSE06_MHz": -58.8, "VASP's_error_percent": {"HSE06": 5, "r²SCAN": 69, "PBEsol": 19}}, "VASP's_error_in_b_in_HSE06_percent": 2}}, "⁸⁹Y": {"I": "1/2", "γ/2π_MHz/T": -2.095, "natural_abundance_percent": 100.0, "tests_on_radicals": {"with pure d spin": "none", "with s-like spin": {"all_electron_a_in_HSE06_MHz": -782, "VASP's_error_percent": {"HSE06": 3, "r²SCAN": 4, "PBEsol": 3}}, "VASP's_error_in_b_in_HSE06_percent": 8}}}, "about_the_shells": "No symmetry was imposed on the runs. The approximate point group has those of the crystal's operations that keep the nearby atoms within 0.07 Å (0.2 Å in a flexible network, if its bonds match), and the main spins and their couplings within 15%, in HSE06 or on a mesh if one was run. Spins and tensors are averaged over it, since the supercell and its k-point often have less symmetry than the defect. Where they split like nuclei by more than that, the group found is too low. A shell is the nuclei of one element that lie about as far from the defect's middle and whose principal values match within about 5% of the largest, by symmetry or by chance. Its values are their mean, and its place, neighbours and axis are those of one of them. Only the defect's own atoms, those with the most spin and the most strongly coupled are given, and none that lies nearly as close to the defect's image in the next cell. The values are for one frozen structure, whose spin can be gathered on fewer atoms than ESR finds. A real centre that hops or tunnels between like distortions shows their average, and one on another of the host's sites may differ.", "approximate_point_group": "Ci", "shells": [{"nucleus": "⁵⁹Co", "count": 1, "role": "the defect's own and the one with the most spin in HSE06", "place_Å": "0.00 0.00 0.00", "neighbours": "6 O at 1.99 to 2.00 Å", "spin_on_each_atom": {"HSE06": 1.495, "DD-PBE0": 1.533, "r²SCAN": 1.137, "PBEsol": 0.915}, "spin_in_its_sphere_in_HSE06": {"s": 0.015, "p": 0.026, "d": 1.449}, "isotropic_a_MHz": {"HSE06": -77.5, "DD-PBE0": -73.1, "r²SCAN": -84.9, "PBEsol": -107}, "core's_part_of_a_in_HSE06_MHz": -394, "axial_b_MHz": {"HSE06": -101, "DD-PBE0": -100, "r²SCAN": -36.2, "PBEsol": -75.9}, "principal_values_in_HSE06_MHz": [-280, 71.2, -24.0], "axis_of_b_in_HSE06": "-0.02 -0.70 0.71", "quadrupole_coupling_eQVzz/h_MHz": {"HSE06": -121, "DD-PBE0": -122, "r²SCAN": -53.8, "PBEsol": -59.7}, "η_in_HSE06": 0.56}, {"nucleus": "¹⁷O", "count": 2, "place_Å": "0.82 -1.30 -1.26", "from_the_nearest_atom_with_the_most_spin_Å": 1.99, "neighbours": "1 Co at 1.99 Å and 3 Y at 2.35 to 2.36 Å", "spin_on_each_atom": {"HSE06": -0.073, "DD-PBE0": -0.08, "r²SCAN": -0.019, "PBEsol": 0.015}, "spin_in_its_sphere_in_HSE06": {"s": -0.001, "p": -0.064}, "isotropic_a_MHz": {"HSE06": 2.53, "DD-PBE0": 3.17, "r²SCAN": 1.35, "PBEsol": -1.17}, "core's_part_of_a_in_HSE06_MHz": -10.0, "axial_b_MHz": {"HSE06": 16.5, "DD-PBE0": 17.3, "r²SCAN": 8.25, "PBEsol": 6.01}, "principal_values_in_HSE06_MHz": [35.5, -21.3, -6.61], "axis_of_b_in_HSE06": "-0.38 0.65 0.66", "quadrupole_coupling_eQVzz/h_MHz": {"HSE06": -6.66, "DD-PBE0": -6.71, "r²SCAN": -6.36, "PBEsol": -5.91}, "η_in_HSE06": 0.25}, {"nucleus": "¹⁷O", "count": 4, "place_Å": "1.30 1.27 -0.83", "from_the_nearest_atom_with_the_most_spin_Å": 2.0, "neighbours": "1 Co at 2.00 Å and 3 Y at 2.34 to 2.36 Å", "spin_on_each_atom": {"HSE06": -0.085, "DD-PBE0": -0.091, "r²SCAN": -0.024, "PBEsol": 0.007}, "spin_in_its_sphere_in_HSE06": {"s": -0.001, "p": -0.073}, "isotropic_a_MHz": {"HSE06": 1.59, "DD-PBE0": 2.03, "r²SCAN": 1.98, "PBEsol": -1.02}, "core's_part_of_a_in_HSE06_MHz": -11.6, "axial_b_MHz": {"HSE06": 14.5, "DD-PBE0": 15.3, "r²SCAN": 8.32, "PBEsol": 5.61}, "principal_values_in_HSE06_MHz": [30.6, -15.8, -10.0], "axis_of_b_in_HSE06": "0.58 0.70 -0.41", "quadrupole_coupling_eQVzz/h_MHz": {"HSE06": -6.83, "DD-PBE0": -6.86, "r²SCAN": -6.37, "PBEsol": -5.97}, "η_in_HSE06": 0.12}, {"nucleus": "⁸⁹Y", "count": 2, "place_Å": "-2.61 2.24 0.03", "from_the_nearest_atom_with_the_most_spin_Å": 3.44, "neighbours": "6 O at 2.23 to 2.36 Å", "spin_on_each_atom": {"HSE06": 0.002, "DD-PBE0": 0.002, "r²SCAN": 0.001, "PBEsol": 0.001}, "spin_in_its_sphere_in_HSE06": {"s": 0.001, "p": 0.002, "d": 0.002}, "isotropic_a_MHz": {"HSE06": -3.83, "DD-PBE0": -3.68, "r²SCAN": -1.45, "PBEsol": -2.05}, "axial_b_MHz": {"HSE06": -0.45, "DD-PBE0": -0.44, "r²SCAN": -0.34, "PBEsol": -0.5}, "principal_values_in_HSE06_MHz": [-4.73, -3.58, -3.18], "axis_of_b_in_HSE06": "0.73 -0.68 -0.02"}, {"nucleus": "⁸⁹Y", "count": 2, "place_Å": "2.24 0.03 -2.61", "from_the_nearest_atom_with_the_most_spin_Å": 3.44, "neighbours": "6 O at 2.24 to 2.36 Å", "spin_on_each_atom": {"HSE06": 0.002, "DD-PBE0": 0.002, "r²SCAN": 0.001, "PBEsol": 0.001}, "spin_in_its_sphere_in_HSE06": {"s": 0.001, "p": 0.001, "d": 0.002}, "isotropic_a_MHz": {"HSE06": -3.37, "DD-PBE0": -3.33, "r²SCAN": -1.37, "PBEsol": -2.05}, "axial_b_MHz": {"HSE06": -0.38, "DD-PBE0": -0.37, "r²SCAN": -0.34, "PBEsol": -0.5}, "principal_values_in_HSE06_MHz": [-4.13, -3.19, -2.77], "axis_of_b_in_HSE06": "-0.50 0.00 0.87"}, {"nucleus": "⁸⁹Y", "count": 4, "place_Å": "-2.98 -0.05 -2.63", "from_the_nearest_atom_with_the_most_spin_Å": 3.98, "neighbours": "6 O at 2.23 to 2.34 Å", "spin_on_each_atom": {"HSE06": 0.0, "DD-PBE0": 0.0, "r²SCAN": 0.001, "PBEsol": 0.001}, "spin_in_its_sphere_in_HSE06": {"p": -0.001}, "isotropic_a_MHz": {"HSE06": 0.51, "DD-PBE0": 0.46, "r²SCAN": -0.81, "PBEsol": -0.41}, "axial_b_MHz": {"HSE06": 0.41, "DD-PBE0": 0.42, "r²SCAN": 0.16, "PBEsol": -0.22}, "principal_values_in_HSE06_MHz": [1.33, 0.18, 0.03], "axis_of_b_in_HSE06": "0.69 0.65 0.32"}, {"nucleus": "⁸⁹Y", "count": 2, "place_Å": "-0.03 2.61 -2.24", "from_the_nearest_atom_with_the_most_spin_Å": 3.44, "neighbours": "6 O at 2.24 to 2.36 Å", "spin_on_each_atom": {"HSE06": 0.001, "DD-PBE0": 0.001, "r²SCAN": 0.001, "PBEsol": 0.001}, "spin_in_its_sphere_in_HSE06": {"d": 0.002}, "isotropic_a_MHz": {"HSE06": -0.65, "DD-PBE0": -0.6, "r²SCAN": -1.25, "PBEsol": -1.48}, "axial_b_MHz": {"HSE06": -0.2, "DD-PBE0": -0.2, "r²SCAN": -0.32, "PBEsol": -0.41}, "principal_values_in_HSE06_MHz": [-1.05, -0.62, -0.29]}, {"nucleus": "⁸⁹Y", "count": 2, "place_Å": "0.05 2.63 2.98", "from_the_nearest_atom_with_the_most_spin_Å": 3.98, "neighbours": "6 O at 2.23 to 2.35 Å", "spin_on_each_atom": {"HSE06": 0.0, "DD-PBE0": 0.0, "r²SCAN": 0.001, "PBEsol": 0.001}, "spin_in_its_sphere_in_HSE06": {"p": -0.001, "d": 0.001}, "isotropic_a_MHz": {"HSE06": 0.19, "DD-PBE0": 0.14, "r²SCAN": -0.85, "PBEsol": -0.5}, "axial_b_MHz": {"HSE06": 0.39, "DD-PBE0": 0.4, "r²SCAN": 0.16, "PBEsol": 0.15}, "principal_values_in_HSE06_MHz": [0.97, -0.34, -0.07], "axis_of_b_in_HSE06": "0.73 0.24 0.64"}], "agreement_between_methods": {"about": "Each is against HSE06. The overlap is 1 − Σ|s − s′|/Σ(|s| + |s′|) over all atoms, and is 1 where their spins are the same. The counts and the mean are over the shells above that have a principal value of 5 MHz or more in HSE06, and the mean is of the changes' sizes, in the principal value whose axis lies nearest to that of HSE06's largest. DD-PBE0 has nearly HSE06's share of exact exchange in this host, so their agreement is little test.", "DD-PBE0": {"overlap_of_the_atoms'_spins": 0.98, "shells_with_the_same_sign_of_a": "3 of 3", "same_strongest_shell": true, "mean_change_in_the_largest_principal_value_percent": 5}, "r²SCAN": {"overlap_of_the_atoms'_spins": 0.78, "shells_with_the_same_sign_of_a": "3 of 3", "same_strongest_shell": true, "mean_change_in_the_largest_principal_value_percent": 44}, "PBEsol": {"overlap_of_the_atoms'_spins": 0.61, "shells_with_the_same_sign_of_a": "1 of 3", "same_strongest_shell": true, "mean_change_in_the_largest_principal_value_percent": 48}}, "host_crystal": {"space_group": "Ia-3", "primitive_cell_Å": ["5.3045 5.3045 5.3045", "5.3045 -5.3045 -5.3045", "-5.3045 5.3045 -5.3045"], "supercell_matrix": [[-1, 1, 0], [0, -1, 1], [1, 2, 1]], "nearest_image_Å": 15}, "run_times": ["a rough start in PBEsol or PBEsol+U, an HSE06 relaxation, and the couplings in HSE06 and then in the three other methods, in VASP (160 atoms): 22,724 s on 32 vCPUs (Intel Xeon).", "a rough start in PBEsol or PBEsol+U and an HSE06 relaxation of the other state, in VASP (160 atoms): 7,953 s on 32 vCPUs (Intel Xeon)."]}